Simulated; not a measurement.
{"formula": "HgCrMoF6", "space_group": "P-31c", "property": "electric field gradients and quadrupole couplings", "method": {"name": "r²SCAN+U (U = 1 eV on Cr and 2.7 eV on Mo)", "program": "dft", "known_error": "These runs use the DFT code's usual PAW data, as the ground state did."}, "notes": ["The gradients are for atoms at rest. Vzz is the tensor's principal value of largest size. A coupling is the size of eQVzz/h, for the isotope's tabulated quadrupole moment Q (Stone, IAEA, INDC(NDS)-0833, 2021).", "Spin–orbit coupling is left out, which can move the gradients at and beside Hg. In our tests it moved some heavy elements' by next to nothing, and Bi's in Bi₂Se₃ by over half.", "We haven't compared a gradient at Hg with measurement, so the known error doesn't cover it.", "The gradients are those of the magnetic state, whose order, uneven filling of the orbitals or slight distortion can give a site a gradient or an asymmetry that the structure's symmetry forbids. Where it makes a site's atoms differ, the largest is given. An NQR line leaves out the hyperfine field of that order, which would split it.", "The remaining notes are on the crystal's structure and ground state.", "The gap in r²SCAN+U may be too narrow, but a U on Mo or W can also open a gap in a crystal that is really a metal.", "r²SCAN+U can choose the wrong magnetic order, or give one to a crystal that really has none."], "caution": "Some of these results are doubtful; see the notes after them.", "values": {"sites": {"Hg": {"Vzz_1e21_V_per_m2": -1.41, "asymmetry": 0.0, "Vzz_axis": "along c", "isotope": "201Hg", "quadrupole_coupling_size_MHz": 13.2, "highest_NQR_line_MHz": 6.6}, "Cr": {"Vzz_1e21_V_per_m2": 1.17, "asymmetry": 0.0, "isotope": "53Cr", "quadrupole_coupling_size_MHz": 4.26, "highest_NQR_line_MHz": 2.13}, "Mo": {"Vzz_1e21_V_per_m2": 4.14, "asymmetry": 0.0, "isotope": "95Mo", "quadrupole_coupling_size_MHz": 2.2, "highest_NQR_line_MHz": 0.661}, "F": {"Vzz_1e21_V_per_m2": -8.27, "asymmetry": 0.9}}}, "structure": {"cell": {"a": 5.387, "c": 15.636}, "sites": [["Hg", "2b", 0, 0, 0], ["Cr", "2c", "1/3", "2/3", 0.25], ["Mo", "2d", "2/3", "1/3", 0.25], ["F", "12i", 0.0212, 0.3735, 0.185]], "relaxed_in": "r²SCAN+U (U = 1 eV on Cr and 2.7 eV on Mo)", "starting_structure": "a calculated one from the Alexandria database"}, "ground_state": {"method": "r²SCAN+U", "program": "dft", "energy_above_hull_meV_per_atom": 147, "magnetic_order": "ferromagnetic", "kind_of_order_is_decided_in_this_method": false}, "notes_on_the_results": {"notes": ["Where the asymmetry is near 1, Vzz's sign and axis say little.", "The remaining notes are on the crystal's structure and ground state.", "The magnetic order is undecided, since the lowest states are too close to rank with confidence."]}, "run_times": {"this_property": ["r²SCAN+U single point with electric field gradients (18 atoms, 96 k-points, spin-polarised): 52 s on 4 vCPUs (Intel Xeon)."]}}